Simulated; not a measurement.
{"formula": "HgZnS2", "space_group": "I-42d", "property": "Seebeck coefficient against doping and temperature", "of": {"carriers": "holes"}, "method": {"name": "Boltzmann equation at a constant relaxation time, on r²SCAN's bands with spin–orbit coupling", "program": "The DFT code and BoltzTraP2 26.3.1", "known_error": "In our tests on 18 doped crystals with gaps under 1 eV in r²SCAN, it missed 76 measured coefficients by 24 μV/K in the median, and nine in ten by under 100."}, "notes": ["BoltzTraP2 interpolated the bands from 147 k-points that symmetry leaves distinct, and misses further points near the edges by about 1 meV.", "Each mass is that of one parabolic band with as many holes and the same conductivity or Seebeck coefficient.", "The values without an axis are for grains of all orientations side by side.", "While one sign of carrier conducts, the coefficient depends on how the relaxation time changes with energy, and not on its length. The second set of values has scattering in proportion to the density of states, which in doped crystals missed measurements by more, nearly always falling short, and sometimes had the wrong sign.", "Doping only moves the Fermi level in the static crystal's bands, which is crude at 10²¹ per cm³. Phonon drag and polarons are left out, and whether the crystal can be so doped or so heated isn't calculated."], "caution": "Some of these results are doubtful; see the notes after them.", "values": {"net_doping_per_cm3": [1e+18, 1e+19, 1e+20, 1e+21], "seebeck_coefficient_microvolt_per_K": {"300 K": [544, 351, 185, 62], "600 K": [667, 470, 278, 114], "900 K": [674, 528, 333, 153]}, "seebeck_coefficient_with_scattering_by_density_of_states_microvolt_per_K": {"300 K": [412, 226, 101, 38], "600 K": [565, 371, 195, 72], "900 K": [-235, 423, 257, 102]}, "seebeck_coefficient_by_axis_microvolt_per_K": {"a": {"300 K": [554, 360, 187, 62], "600 K": [669, 471, 279, 113], "900 K": [673, 528, 333, 152]}, "c": {"300 K": [525, 336, 182, 62], "600 K": [664, 466, 277, 115], "900 K": [675, 528, 333, 155]}}, "conductivity_over_relaxation_time_1e18_per_ohm_m_s": {"300 K": [0.035, 0.35, 3.3, 32], "600 K": [0.033, 0.33, 3.2, 31], "900 K": [0.033, 0.31, 3.1, 30]}, "conductivity_over_relaxation_time_by_axis_1e18_per_ohm_m_s": {"a": {"300 K": [0.034, 0.34, 3.3, 32], "600 K": [0.033, 0.33, 3.2, 31], "900 K": [0.033, 0.31, 3.1, 30]}, "c": {"300 K": [0.039, 0.37, 3.3, 31], "600 K": [0.033, 0.33, 3.2, 31], "900 K": [0.032, 0.31, 3.1, 30]}}, "undoped_seebeck_coefficient_microvolt_per_K": {"600 K": -570, "900 K": -359}, "undoped_seebeck_coefficient_with_scattering_by_density_of_states_microvolt_per_K": {"600 K": -799, "900 K": -521}, "undoped_seebeck_coefficient_by_axis_microvolt_per_K": {"a": {"600 K": -575, "900 K": -363}, "c": {"600 K": -561, "900 K": -352}}, "undoped_conductivity_over_relaxation_time_1e18_per_ohm_m_s": {"600 K": 0.00037, "900 K": 0.016}, "undoped_conductivity_over_relaxation_time_by_axis_1e18_per_ohm_m_s": {"a": {"600 K": 0.00037, "900 K": 0.017}, "c": {"600 K": 0.00036, "900 K": 0.016}}, "undoped_carriers_of_each_sign_per_cm3": {"600 K": 1600000000000000.0, "900 K": 8e+16}, "fermi_level_below_the_valence_band_top_eV": {"300 K": [-0.08, -0.02, 0.05, 0.2], "600 K": [-0.25, -0.13, 0.0, 0.19], "900 K": [-0.43, -0.25, -0.07, 0.17]}, "conductivity_mass_in_electron_masses": {"300 K": [0.79, 0.8, 0.84, 0.89], "600 K": [0.86, 0.86, 0.87, 0.91], "900 K": [0.9, 0.9, 0.91, 0.95]}, "seebeck_mass_in_electron_masses": {"300 K": [1.5, 1.5, 1.8, 2.1], "600 K": [1.9, 1.9, 2.0, 2.1], "900 K": [2.0, 2.0, 2.0, 2.1]}, "highest_power_factor_over_relaxation_time_1e10_W_per_m_K2_s": {"300 K": 14, "600 K": 40, "900 K": 70}, "doping_at_that_power_factor_per_cm3": {"300 K": 4e+20, "600 K": 7e+20, "900 K": 1e+21}, "seebeck_coefficient_at_that_power_factor_microvolt_per_K": {"300 K": 109, "600 K": 133, "900 K": 153}, "gap_of_these_bands_eV": 0.97}, "structure": {"cell": {"a": 5.684, "c": 11.142}, "sites": [["Hg", "4a", 0, 0, 0], ["Zn", "4b", 0, 0, 0.5], ["S", "8d", 0.2844, 0.25, 0.125]], "relaxed_in": "r²SCAN", "starting_structure": "a calculated one from the Alexandria database"}, "ground_state": {"method": "r²SCAN", "program": "dft", "energy_above_hull_meV_per_atom": 22, "magnetic_order": "none"}, "notes_on_the_results": {"notes": ["The undoped crystal's own electrons and holes change the coefficient by 10 μV/K or more up to 10¹⁸ per cm³ at 900 K, and the second set's often at heavier doping and lower temperature too. Those values hang on the gap, and on giving electrons and holes the same relaxation time. r²SCAN usually makes a gap too narrow. HSE06 gives these bands a gap of 1.62 eV.", "The bands have a gap of 0.97 eV, against a gap of 0.98 eV without spin–orbit coupling.", "Within 0.3 eV of their top, the valence bands have maxima at Γ (one valley) and at Γ (one valley, shared by 2 bands, 0.07 eV lower).", "The undoped values hang on the gap, and the coefficient above all on the assumption that electrons and holes have the same relaxation time. At 600 and 900 K they hold only for a perfect crystal, since a real one's defects can outnumber so few carriers. At 600 K the coefficient can be tens of μV/K off, since the sums count no state over 18 kT from the Fermi level. At 300 K the gap is too wide for the sums to give them.", "The highest power factor is sought among the dopings of 10¹⁷ to 10²¹ per cm³ that give the coefficient the carriers' own sign, and leave the Fermi level within 0.5 eV of the gap. At 900 K it is still rising at one of those limits.", "The remaining notes are on the crystal's structure and ground state.", "Without spin–orbit coupling, a narrow gap in r²SCAN of a compound of Sb, Te, Hg or Tl can be too wide as well as too narrow."]}, "run_times": {"this_property": ["r²SCAN+SOC single point with band energies, 4 runs (8 atoms, 5×5×5 k-mesh): from 8 s (bands at 27 k-points) to 26 s (bands at 70 k-points) on 16 vCPUs (Intel Xeon), summing to 69 s.", "BoltzTraP2, band interpolation and Boltzmann transport (8 atoms, 10 bands, 147 irreducible k-points): 10 s on 4 vCPUs (Intel Xeon).", "BoltzTraP2, band interpolation and search for valleys (8 atoms, 10 bands, 147 irreducible k-points): 9 s on 4 vCPUs (Intel Xeon).", "Together these used 20 vCPU-minutes."]}}